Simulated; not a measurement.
{"formula": "Y3Fe7B2", "space_group": "R-3m", "property": "magnetocrystalline anisotropy and orbital moments", "method": {"name": "r²SCAN with spin–orbit coupling, in the projected form, by second variation, summed by tetrahedra, without the spins' canting", "program": "dft", "known_error": "On 20 ferromagnetic metals in our tests, given their measured structures and orders, it had the measured easy direction for 16 and the anisotropy constant within a factor of two for 10, but another order can reverse its sign. r²SCAN has no unique form for spins that can tilt. On 60 random magnets with small cells, in the DFT code but with smearing, older PAW data and coarser k-meshes, the spin–orbit part in its multicollinear form, which we trust less, differed from the projected form's by a median of 21%, and had the other sign for 6."}, "notes": ["The anisotropy is for 0 K, and includes the dipolar energy. We haven't tested the orbital moments against measurements.", "The remaining notes are on the crystal's structure and ground state.", "r²SCAN puts the magnetic metals Cr, Fe and Co too low in energy beside many of their compounds, so one that has been made can seem unstable, most of all where that element is among its competing phases.", "r²SCAN can give a metal moments that are too large, or that the real one lacks, and can choose the wrong order."], "caution": "The crystal's structure or ground state is in some doubt; see the notes after the results.", "structure": {"cell": {"a": 5.199, "c": 21.851}, "sites": [["Y", "3a", 0, 0, 0], ["Y", "6c", 0, 0, 0.1429], ["Fe", "3b", 0, 0, 0.5], ["Fe", "18h", 0.1643, 0.8357, 0.4019], ["B", "6c", 0, 0, 0.3317]], "relaxed_in": "r²SCAN", "starting_structure": "a calculated one from the Alexandria database"}, "values": {"anisotropy_constant_MJ_per_m3": -0.11, "anisotropy_energy_meV_per_magnetic_atom": -0.017, "easy_plane_at_right_angles_to": "c", "direction_is_clear_of_the_k_point_error": true, "orbital_moments_μB": {"spins along c": {"Y2": -0.004, "Fe1": 0.041, "Fe2": 0.049}, "spins along a": {"Y2": -0.007, "Fe1": 0.051, "Fe2": 0.042}}}, "ground_state": {"method": "r²SCAN", "program": "dft", "energy_above_hull_meV_per_atom": 52, "magnetic_order": "antiferromagnetic", "kind_of_order_is_decided_in_this_method": false}, "notes_on_the_results": {"notes": ["In the calculated order, spins are parallel out to 2.64 Å, and opposed in all of the Fe2–Fe2 pairs at 3.00 Å and in all at 3.97 Å. An element's sites are numbered as they come in the structure. The real crystal's pattern can be another.", "Spin–orbit coupling is added to the collinear state by second variation. In r²SCAN the spin moments within atomic spheres are Y2 ±0.50, Fe1 ±2.64, Fe2 ±2.41 μB. The magnetic atoms are taken to be those of Fe1 and Fe2.", "The spins lie in the plane at right angles to c. Along c they cost 0.0166 meV per magnetic atom more, so K = −0.109 MJ/m³, to within about 0.008 from the k-points and how they are summed.", "In meV per magnetic atom, the energy along a less that along c is made of +0.047 from spin–orbit coupling in second variation with smearing, +0.000 from removing the smearing and −0.064 from the dipolar fields between the atoms (without a sample's shape). Half the change in each element's spin–orbit energy is Y +0.002, Fe +0.044, B +0.000. That splits what two elements cause together equally between them, and would add up to the first part if second order were exact.", "Orbital moments are means over a site's atoms, projected on orthogonalised (Löwdin) atomic orbitals, in second variation, and positive where parallel to the atom's spin.", "The dipolar part is summed over the spin density of the run without spin–orbit coupling. It leaves out each atom's field on itself, taking an atom to be all the points that lie nearest to it. With touching spheres as the atoms, it would be −0.059 meV per magnetic atom, in place of −0.064.", "In its projected form, r²SCAN sees the spin density only along the direction that is being tested, so a tilt of the spins away from that direction has no exchange field. Symmetry lets the spins cant when they lie along some of these directions. The projected form leaves out the energy of that canting, which can exceed the whole anisotropy, and reverse its sign.", "The finest k-mesh has 968 points. The directions' energies are summed on it by tetrahedra, which have no smearing but converge more slowly with the k-mesh. The density, the spin and orbital moments and the elements' shares have a Gaussian smearing of 0.1 eV. The PAW data and the cutoff, of 561 eV, are the defaults of the DFT code.", "The remaining notes are on the crystal's structure and ground state.", "The magnetic order is undecided, since the lowest states are too close to rank with confidence."]}, "run_times": {"this_property": ["r²SCAN single point (24 atoms, 121 k-points, spin-polarised): 39 s on 8 vCPUs (Intel Xeon).", "NumPy and SciPy, dipolar sum over the spin density: 16 s on 8 vCPUs (Intel Xeon).", "r²SCAN single point with force-theorem magnetic anisotropy, continued from the converged state, 2 runs (24 atoms, 121 k-points, spin-polarised): 2.1 min and 6.4 min (968-point k-mesh for the non-self-consistent bands) on 8 vCPUs (Intel Xeon).", "Together these used 75 vCPU-minutes."]}}